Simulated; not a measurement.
{"formula": "Cu2GaBSe4", "space_group": "I-4", "property": "band gap", "method": {"name": "HSE06, without phonons or spin–orbit coupling, but for the values that name the coupling", "program": "dft", "known_error": "In our tests on 80 compounds of Cu or Ag, HSE06 missed the measured gap by 0.35 eV on average, and was usually too narrow."}, "values": {"band_gap_eV": 2.11, "gap_type": "direct", "valence_top_at": "Γ", "conduction_bottom_at": "Γ", "least_direct_gap_eV": 2.11, "band_gap_with_spin_orbit_eV": 2.08}, "structure": {"cell": {"a": 5.434, "c": 10.452}, "sites": [["Cu", "2a", 0, 0, 0], ["Cu", "2c", 0, 0.5, 0.25], ["Ga", "2b", 0, 0, 0.5], ["B", "2d", 0, 0.5, 0.75], ["Se", "8g", 0.2204, 0.2727, 0.8635]], "relaxed_in": "r²SCAN", "starting_structure": "a calculated one, made by putting other elements into a structure from the Materials Project or the Crystallography Open Database and relaxing it with the learned potential PET-OMat"}, "ground_state": {"method": "r²SCAN", "program": "dft", "energy_above_hull_meV_per_atom": 36, "band_gap_eV": 1.29, "magnetic_order": "none"}, "notes_on_the_results": {"notes": ["The gap with spin–orbit coupling is HSE06's, less the 0.03 eV that the coupling takes from the gap in r²SCAN on this structure."]}, "run_times": {"this_property": ["HSE06 single point with band energies (8 atoms, 5×5×5 k-mesh, bands at 2 k-points): 45 s on 16 vCPUs (AMD EPYC).", "r²SCAN+SOC single point with band energies (8 atoms, 75 k-points, with a search for the band edges over many further k-points): 60 s on 16 vCPUs (AMD EPYC).", "Together these used 28 vCPU-minutes.", "Of these, the runs added for a study of the band edges with spin–orbit coupling (methods run: r²SCAN+SOC) used 16 vCPU-minutes.", "A calculation may also rest on runs that weren't added for it."]}}